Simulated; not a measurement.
{"formula": "Ba5Er2Al2ZrO13", "space_group": "P6_3/mmc", "property": "surface energy and band edges", "of": {"face": "(0 0 0 1)", "terminations": ["BaO, with Al at 1.72 Å beneath it as cut", "Al, with 3 O at 0.57 Å beneath it as cut"]}, "method": {"name": "r²SCAN on a slab, with HSE06 for the band edges that are marked so", "program": "our DFT code", "known_error": "In our tests on ten faces, ionisation energies were on average 0.4 eV off in HSE06 and 0.8 in r²SCAN, and up to 1.1 and 1.7 too low (MgO), and seven faces' affinities 0.3 and 0.4 eV off on average, and up to 0.9 and 1.2; the surface energy is untested."}, "notes": ["The cut parts groups that share a corner in the crystal, and leaves the bridging O on only one of them. Such a face may bond again in a way that wasn't found, and lie much lower.", "The band edges are the crystal's own, and leave out the face's states in the gap, which either side may hold.", "The cut breaks 9.8 Ba–O (2.90 Å) and 3.3 Al–O (1.72 Å) bonds per nm², for the two new faces together.", "The slab's two sides differ, so its energy and stress are their means, and any pair of numbers is in the order of the terminations.", "The band edges leave out the 4f levels of Er, which may really lie in the gap and set the ionisation energy or the affinity.", "The slab is bare and stoichiometric. A learned potential (PET-OMat) chose its cut and starting positions, from which r²SCAN relaxed it, with its middle held. A reconstruction may have been missed.", "The remaining notes are on the crystal's structure and ground state.", "Er is calculated as trivalent, with its 4f electrons held in the core, so their moment and levels are left out. Its PAW file is pslibrary's, regenerated with an added f projector that was set by agreement with VASP.", "The gap in r²SCAN is usually too narrow, but the 4f levels that are left out, above all Pr's and Tb's, can really lie inside a wide gap, and make the real one narrower still."], "caution": "Some of these results are doubtful; see the notes after them.", "values": {"mean_surface_energy_J_per_m2": 1.06, "ionisation_energy_eV": [5.21, 4.86], "electron_affinity_eV": [2.25, 1.9], "ionisation_energy_hse06_eV": [5.87, 5.49], "electron_affinity_hse06_eV": [1.96, 1.58], "filled_surface_states_above_valence_top_eV": 0.63, "mean_tensile_surface_stress_averaged_over_directions_N_per_m": 0.1, "outer_atoms_move_out_from_slab_middle_A": [{"Ba": -0.28, "O": 0.12}, {"Al": -0.35}]}, "structure": {"cell": {"a": 5.951, "c": 24.916}, "sites": [["Ba", "2c", "1/3", "2/3", 0.25], ["Ba", "4e", 0, 0, 0.1374], ["Ba", "4f", "1/3", "2/3", 0.5417], ["Er", "4f", "1/3", "2/3", 0.1037], ["Al", "4f", "1/3", "2/3", 0.6808], ["Zr", "2a", 0, 0, 0], ["O", "2d", "1/3", "2/3", 0.75], ["O", "12k", 0.1627, 0.3254, 0.0503], ["O", "12k", 0.4949, 0.9898, 0.658]], "relaxed_in": "r²SCAN", "starting_structure": "a measured one from the Crystallography Open Database", "slab": {"atoms": 92, "thickness_A": 49.8, "surface_cell": {"a": 5.95, "b": 5.95, "gamma": 120.0}}}, "ground_state": {"method": "r²SCAN", "program": "our DFT code", "energy_above_hull_meV_per_atom": 10, "magnetic_order_without_4f_moments": "none"}, "notes_on_the_results": {"notes": ["Relaxed in a learned potential, the crystal itself gains a little by distorting, which may have lowered this surface energy by up to 0.09 J/m².", "Another cut of this face gives 1.06 J/m²."]}, "run_times": {"this_property": ["The learned potential PET-OMat, first guess at the structure, which DFT may not use (46 atoms): 13 s on 4 vCPUs (Intel Xeon).", "The learned potential PET-OMat, screening and relaxations of candidate slabs, 5 runs: from 17 s (at most 128 atoms) to 13 min (at most 200 atoms, 8 faces) on 16 vCPUs (AMD EPYC), summing to 26 min.", "Our DFT code, r²SCAN single point, 12 runs: from 9 s (46 atoms, 16 k-points, cell with vacuum) to 4.0 min (230 atoms, 4 k-points, cell with vacuum) on 16 vCPUs, summing to 13 min.", "Our DFT code, r²SCAN single point, 4 runs (46 atoms): from 19 s (16 k-points) to 73 s (24 k-points) on 4 vCPUs (Intel Xeon), summing to 3.0 min.", "Our DFT code, r²SCAN relaxation in a fixed cell, 8 runs (cell with vacuum): from 18 s (46 atoms, 9 k-points, 7 steps) to 6.0 min (230 atoms, 3 k-points, 9 steps) on 16 vCPUs, summing to 13 min.", "Our DFT code, r²SCAN single point with band energies, 4 runs (cell with vacuum): from 80 s (92 atoms, 16 k-points, bands at 12 k-points) to 8.8 min (184 atoms, 8 k-points, bands at 18 k-points) on 16 vCPUs, summing to 16 min.", "Our DFT code, r²SCAN single point with band energies (46 atoms, 16 k-points, bands at 1 k-point): 20 s on 4 vCPUs (Intel Xeon).", "Our DFT code, HSE06 single point with band energies (46 atoms, 16 k-points, bands at 2 k-points): 3.6 min on 32 vCPUs (Intel Xeon).", "Our DFT code, HSE06 single point (46 atoms, 9 k-points, cell with vacuum): 13 min on 16 vCPUs (Intel Xeon).", "Our DFT code, HSE06 single point, 2 runs (92 atoms, cell with vacuum): 60 min (3 k-points) and 2.2 h (6 k-points) on 32 vCPUs (Intel Xeon).", "Together these used 126 vCPU-hours.", "These runs were for 4 cuts of its faces together."]}}